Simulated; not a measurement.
{"formula": "NiCu", "space_group": "Pnma", "property": "magnetic ordering temperature, exchange couplings and magnons", "method": {"name": "r²SCAN linear response, with a classical Monte Carlo", "program": "The DFT code and UppASD 6.0.2"}, "notes": ["The spins are turned slightly, with all the electrons free to relax, and the energy is mapped on E = −Σ J e·e over pairs of unit vectors, so a positive J favours parallel spins.", "The Curie–Weiss temperature is much rougher than an ordering temperature, and can have the wrong sign where couplings compete.", "A coupling's neighbours are the number of such pairs that an atom of its first site has, on average.", "The remaining notes are on the crystal's structure and ground state.", "r²SCAN can give a metal moments that are too large, or that the real one lacks, and can choose the wrong order."], "caution": "Some of these results are doubtful; see the notes after them.", "structure": {"cell": {"a": 4.276, "b": 4.096, "c": 5.002}, "sites": [["Ni", "4c", 0.0765, 0.25, 0.1252], ["Cu", "4c", 0.0804, 0.25, 0.6253]], "relaxed_in": "r²SCAN", "starting_structure": "a calculated one from the Alexandria database"}, "values": {"curie_temperature_K": 181, "mean_field_temperature_K": 280, "curie_weiss_temperature_K": 280, "model_keeps_the_order": true, "magnon_bandwidth_meV": 583, "mean_spins_with_what_they_induce_μB": {"Ni": 0.53}, "chief_couplings": [{"pair": "Ni–Ni", "distance_Å": 2.48, "neighbours": 2, "J_meV": 20.9}, {"pair": "Ni–Ni", "distance_Å": 2.48, "neighbours": 2, "J_meV": 15.0}, {"pair": "Ni–Ni", "distance_Å": 3.56, "neighbours": 4, "J_meV": -3.3}, {"pair": "Ni–Ni", "distance_Å": 4.1, "neighbours": 2, "J_meV": 0.8}, {"pair": "Ni–Ni", "distance_Å": 4.27, "neighbours": 4, "J_meV": 0.9}, {"pair": "Ni–Ni", "distance_Å": 4.27, "neighbours": 2, "J_meV": 0.5}, {"pair": "Ni–Ni", "distance_Å": 4.32, "neighbours": 2, "J_meV": -1.4}, {"pair": "Ni–Ni", "distance_Å": 4.32, "neighbours": 2, "J_meV": -0.5}, {"pair": "Ni–Ni", "distance_Å": 6.53, "neighbours": 2, "J_meV": 1.6}, {"pair": "Ni–Ni", "distance_Å": 6.53, "neighbours": 2, "J_meV": 0.5}, {"pair": "Ni–Ni", "distance_Å": 6.61, "neighbours": 4, "J_meV": 1.1}, {"pair": "Ni–Ni", "distance_Å": 6.61, "neighbours": 4, "J_meV": -0.1}]}, "ground_state": {"method": "r²SCAN", "program": "dft", "energy_above_hull_meV_per_atom": 79, "magnetic_order": "ferromagnetic", "kind_of_order_is_decided_in_this_method": false}, "notes_on_the_results": {"notes": ["In this calculation it is a metal.", "All of one atom's couplings add up to: Ni +72.4 meV. The model fades them out between 12 and 24 Å, and each sum is of the faded ones, though the chief couplings are given whole.", "In the model this order is stable against every small turn, so no spiral, canting or other order lies lower.", "Moments this small change their size as they turn, which the model leaves out, so the temperatures may be wrong by a factor of two or more. Couplings that oppose this order cancel 34% of those that favour it. The Monte Carlo's figure is sensitive to errors in that share.", "The magnons are from linear spin-wave theory without anisotropy, and the stiffness D of ħω = Dq² is 252 meV Å², the geometric mean of three principal values that run from 110 to 550. That is an exchange stiffness A of 2.5 pJ/m. But the long waves depend too much on distant couplings for that to be given as a value. The higher magnons would be broadened by the electrons' spin flips. The model holds these small moments at a fixed size, so its magnons may be far off.", "The response is on a k-mesh of 1,200 points, with a smearing of 0.1 eV.", "A metal's distant couplings converge slowly. In our test on 142 metals of up to 16 atoms, by the force theorem, a k-mesh 1.5 times as fine, with the couplings faded out by 36 Å, changed the mean-field temperature by a median 1%. It changed those stiffnesses and magnon speeds that we would give as values by a median 3%, and one in ten by over 14%, and it reversed the order's stability against small turns in 9 of the metals.", "The remaining notes are on the crystal's structure and ground state.", "Another structure of this formula, one from the Materials Project in space group R-3m, lies 40 meV per atom below the crystal.", "The magnetic order is undecided, since the lowest states are too close to rank with confidence."]}, "run_times": {"this_property": ["r²SCAN single point (8 atoms, 160 k-points, spin-polarised, light settings): 9 s on 4 vCPUs (AMD EPYC).", "r²SCAN single point with exchange couplings (8 atoms, 1,200 k-points, spin-polarised): 13 min on 16 vCPUs (Intel Xeon).", "UppASD, classical Heisenberg Monte Carlo temperature scan with the model's ground state and spin waves (4 spins and 5,348 couplings per cell, supercells of some thousands of spins): 7.3 min on 4 vCPUs (AMD EPYC).", "Together these used 4.0 vCPU-hours."]}}